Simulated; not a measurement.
{"formula": "KNaTeO3·3H2O", "space_group": "P31c", "property": "band gap under pressure", "method": {"name": "r²SCAN, from cells of slightly less and more volume with the shape and atoms relaxed, at 0 K", "program": "dft", "known_error": "In our tests of r²SCAN on nine mostly stiff crystals without moments, the gap's dE/d ln V was on average 1.0 eV from the measured one and its dE/dP 7 meV per GPa, though a soft crystal's error per GPa can be many times that."}, "notes": ["The slopes leave out spin–orbit coupling, which can change them.", "The remaining notes are on the crystal's structure and ground state.", "The gap in r²SCAN is typically 20 to 30% too narrow, by our tests."], "caution": "Some of these results are doubtful; see the notes after them.", "structure": {"cell": {"a": 6.518, "c": 8.863}, "sites": [["K", "2b", "1/3", "2/3", 0], ["Na", "2b", "1/3", "2/3", 0.4283], ["H", "6c", 0.0232, 0.4319, 0.707], ["H", "6c", 0.0565, 0.6829, 0.6971], ["Te", "2a", 0, 0, 0.4694], ["O", "6c", 0.0049, 0.5491, 0.2648], ["O", "6c", 0.0937, 0.2888, 0.5657]], "relaxed_in": "r²SCAN", "starting_structure": "a measured one from the Crystallography Open Database"}, "values": {"gap_slope_with_pressure_meV_per_GPa": 28.0, "gap_slope_with_log_volume_eV": -0.8, "least_direct_gap_slope_with_log_volume_eV": -0.88, "hydrostatic_bulk_modulus_GPa": 28.6}, "ground_state": {"method": "r²SCAN", "program": "dft", "energy_above_hull_meV_per_atom": 0, "band_gap_eV": 4.57, "band_gap_with_spin_orbit_eV": 4.54, "magnetic_order": "none"}, "notes_on_the_results": {"notes": ["With 2% less and more volume (steps of 0.02 in ln V), and the shape and atoms relaxed, the pressure changes by +0.60 and −0.54 GPa, which is a bulk modulus of 28.6 GPa. Each 1% of volume changes a by 0.31% and c by 0.37%.", "The r²SCAN gap changes by +16 meV when squeezed and by −16 meV when stretched, so dE/d ln V is −0.80 eV and dE/dP is 28.0 meV per GPa.", "The least direct gap changes by +17 meV when squeezed and by −18 meV when stretched, so its dE/d ln V is −0.88 eV and its dE/dP is 30.7 meV per GPa.", "A slope of under 1 eV in the volume is within the method's error, so even its sign is unsure."]}, "run_times": {"this_property": ["r²SCAN relaxation in a fixed cell, 5 runs (30 atoms, 150 k-points): from 16 s (2 steps) to 29 s (5 steps) on 16 vCPUs (AMD EPYC), summing to 1.9 min.", "r²SCAN single point with band energies, 3 runs (30 atoms, bands at 35 k-points): from 11 s to 15 s (both of those: 24 k-points) on 16 vCPUs (AMD EPYC), summing to 39 s.", "Together these used 41 vCPU-minutes."]}}